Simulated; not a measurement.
{"property": "migration barrier of a dopant or an impurity", "host": "GeO2", "host_structure": "α-quartz", "guest": "Cl", "defect": "interstitial Cl", "charge": 1, "unpaired_electrons": 0, "choice_of_charge": "A rough first look in r²SCAN tried the charges +1 and −1. This one was taken as the lowest of those over part of the gap. It needn't be the stable one at a given Fermi level.", "definition": "The highest point of the lowest path that was found on which the guest can travel without end in at least one direction, counted from the defect's lowest form (a form is a relaxed local minimum), at a fixed charge and spin. As for diffusion in equilibrium, the path needn't pass through that form, though a guest that starts there has to get out of it first. The guest may take a host atom's site while that atom stays beside it (within 3.3 Å for the lowest form, unless the path has a lower one, and about 4.7 Å on the way, or 0.3 Å more in the larger cell). It leaves out the energy to form the defect, and any trapping at others.", "method": "Plane-wave PAW DFT in our DFT code, on the host's r²SCAN lattice, with the supercell fixed and all atoms free. Forms were relaxed from many starts and joined by climbing-image elastic bands, in r²SCAN at 420 eV, in 72 sites with one mean-value k-point. The search then went on from its low forms and hops in 243 sites with the Γ point. In all it took 128 relaxations and 93 bands in r²SCAN. r²SCAN's barrier is from single points on the deciding structures, at 520 eV with one mean-value k-point. HSE06's adds to each of those the change from r²SCAN to HSE06 in the 72-site cell, where both relaxed the forms and the bands. HSE06 had no search of its own. The barrier has no spin polarisation. Single points at 420 eV, with the searches' k-points, then tested the lowest form and the highest saddle against r²SCAN's triplet and, if that lay under 2.5 eV above, against a start with opposite spins. Warnings about magnetism can come from those. A charged cell has a uniform background, and no correction, which would nearly cancel in a barrier. There is no zero-point, thermal, spin–orbit or added dispersion term.", "known_errors": "Against measured barriers of interstitials, r²SCAN missed 13 in covalent semiconductors, mostly silicon, by 0.11 eV on average (at worst 0.75 too low); 5 of H, Li and He in TiO₂, SnO₂ and In₂O₃ by 0.42 eV on average (at worst 1.15 too low); and 10 loosely measured ones, most in nitrides, by 0.43 eV on average (at worst 1.15 too low). HSE06 did about as well. None was of a halogen or in HfO₂, ZrO₂ or Al₂O₃, and a measured barrier can include trapping or be along a harder direction. The search can miss a lower form or path. A second one, with other random starts and twice the effort, moved 3 of 97 barriers by over 0.1 eV. VASP, on the same structures, came within 0.02 eV of 18 r²SCAN barriers of closed-shell defects in hosts with a gap, on average, and 0.11 at worst.", "migration_barrier_eV": {"r2SCAN": 0.95, "HSE06": 0.89}, "r2SCAN_barrier_is_for_travel": "along [0 0 1]", "directions": {"about": "These are r²SCAN's as relaxed, and those by extent count from form A. Directions and planes are in the conventional cell, and stand for their equivalents, which together may span more dimensions than one path does. All but the lowest had a lighter search, and so are upper bounds.", "r2SCAN_barriers_by_extent_of_travel_eV": {"along [0 0 1]": 0.96, "in all three dimensions": 1.44}}, "path": {"about": "Structures and energies here are r²SCAN's as relaxed, before the final single points, and energies count from form A. A letter stands for all of a form's copies by symmetry, and a hop may be taken either way. Up to five of the lowest forms are listed, with those on the path. Other atoms than those named may lie well off their sites.", "forms": {"A": {"r2SCAN_energy_eV": 0.0, "is": "Cl between the sites. Nearest to the guest are 2 O at 1.94 to 1.95 Å."}, "B": {"r2SCAN_energy_eV": 0.32, "is": "Cl between the sites. Nearest to the guest are 2 O at 1.89 Å."}, "C": {"r2SCAN_energy_eV": 0.38, "is": "Cl between the sites. Nearest to the guest are 1 O at 1.66 Å."}, "D": {"r2SCAN_energy_eV": 0.38, "is": "Cl between the sites. Nearest to the guest are 1 O at 1.71 Å."}, "E": {"r2SCAN_energy_eV": 0.46, "is": "Cl between the sites. Nearest to the guest are 1 O at 1.76 Å."}}, "hops": [{"hop": 1, "between": ["A", "A"], "largest_moves": "Cl by 2.1 Å", "r2SCAN_energies_along_it_eV": [0.0, 0.21, 0.96, 0.52, 0.47, 0.13, 0.0], "is_the_highest": true}], "a_sequence_of_hops_that_repeats": [1], "at_the_highest_saddle": "Nearest to the guest are 1 O at 1.77 Å."}, "r2SCAN_as_relaxed_by_sites_in_the_supercell_eV": {"72": 0.95, "243": 0.96, "72, for the larger cell's form and saddle": 0.96}, "structures": {"about": "The cells are the host's r²SCAN ones. The atoms are those within 4.5 Å of the guest, in Å from it, as r²SCAN relaxed them. The saddle needn't lie beside the lowest form.", "space_group": "P3_121 (152)", "conventional_cell_ang": [[4.986, 0.0, 0.0], [-2.493, 4.318, 0.0], [0.0, 0.0, 5.677]], "supercell_ang": [[-7.48, 12.955, 0.0], [-7.48, -12.955, 0.0], [0.0, 8.637, 17.032]], "lowest_form": ["Cl 0.00 0.00 0.00", "O -1.61 -1.02 -0.36", "O 1.69 0.89 0.36", "O 0.74 -2.32 -1.47", "O 1.65 -1.80 1.46", "Ge -2.66 -0.47 1.06", "Ge 1.75 2.07 -1.06", "Ge -0.89 -2.61 -0.96", "O -1.66 -0.04 2.41", "Ge 2.71 -0.53 0.96", "O 0.87 1.42 -2.41", "O -1.68 2.15 -1.46", "O -1.01 2.54 1.46", "Ge -0.92 1.49 2.86", "Ge -0.82 1.54 -2.86", "O -1.41 -0.04 -3.32", "O 0.75 1.21 3.32", "O -3.56 0.83 0.38", "O 1.07 3.50 -0.38", "O -1.02 -3.55 0.48", "O 3.59 -0.88 -0.48", "Ge -3.35 1.92 -0.98", "Ge 0.02 3.87 0.98", "O -1.76 -3.15 -2.34", "O 3.62 -0.05 2.34", "O -3.63 -1.83 1.50", "O 3.40 2.23 -1.50", "Ge 1.69 -2.86 2.86", "Ge 1.64 -2.89 -2.86"], "highest_saddle": ["Cl 0.00 0.00 0.00", "O 1.00 -1.22 -0.81", "O -0.16 2.15 0.99", "Ge 2.07 0.23 -1.57", "O -2.48 0.89 0.05", "O 1.00 1.49 -2.07", "O 0.21 -1.91 1.97", "Ge 1.09 -2.54 0.62", "O 2.99 0.55 -0.15", "Ge -1.80 2.44 0.45", "O -2.05 -0.17 -2.67", "Ge -1.51 -1.86 2.38", "O -2.33 -2.39 0.93", "O -2.02 -0.26 2.86", "Ge -3.21 0.27 -1.42", "Ge 0.88 2.61 2.33", "O -1.59 -2.79 -1.88", "O 2.76 -2.58 1.01", "O -1.78 3.34 -1.03", "O 2.80 -0.26 2.78", "O 0.48 -3.93 -0.16", "O 0.75 1.44 3.62", "Ge -1.50 -1.72 -3.27", "O 0.16 -1.52 -3.79", "Ge 3.47 2.15 0.42", "O 2.51 2.75 1.74", "O 2.92 -0.30 -2.95", "O -4.15 -1.11 -0.93", "Ge 1.02 2.61 -3.42", "O -2.56 3.12 1.84"]}, "warnings_in_any_run_including_those_set_aside": {"cutoff_below_recommended": "The cutoff of 420 eV is below the recommended 500 eV.", "neb_end_point": "The first end point is at least 0.382 eV higher than another geometry on the same side of the energy maximum, so the barrier from this end point is underestimated."}, "run_times": ["a first look at one charge, with several r²SCAN relaxations side by side, in our DFT code (73 atoms): 124 s on 16 vCPUs (AMD EPYC).", "a stretch of the search, which is many r²SCAN relaxations and elastic bands, in our DFT code, 2 runs (73 to 244 atoms): 4,008 to 5,517 s each on 16 vCPUs (AMD EPYC).", "r²SCAN single point, in our DFT code, 2 runs (73 atoms): 14 to 21 s each on 16 vCPUs (AMD EPYC).", "r²SCAN single point, at the higher cutoff and on the finer mesh, in our DFT code, 3 runs (244 atoms): 68 to 74 s each on 16 vCPUs (AMD EPYC).", "relaxations in r²SCAN and then in HSE06, in our DFT code (73 atoms): 89 s on 16 vCPUs (AMD EPYC).", "elastic bands in r²SCAN and then in HSE06, with their ends' relaxations, in our DFT code, 2 runs (73 atoms): 327 to 367 s each on 16 vCPUs (AMD EPYC).", "HSE06 single point, in our DFT code (73 atoms): 47 s on 16 vCPUs (AMD EPYC).", "r²SCAN single points that test a closed shell against spin-polarised states, in our DFT code, 3 runs (73 to 244 atoms): 54 to 222 s each on 16 vCPUs (AMD EPYC)."]}